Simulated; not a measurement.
{"formula": "V2Mn3Ga", "space_group": "Cmmm", "property": "Bader charges", "method": {"name": "r²SCAN, with Bader's analysis of the density", "program": "our DFT code", "known_error": "In our tests on over 100 crystals, our DFT code's and VASP's mean charges of an element differed by 0.01 e in the median, and by about 0.3 e at most, in perchlorates, where our DFT code's match a calculation with all the electrons."}, "notes": ["Sites are numbered by element in the order of the structure's list, and are given only where an element's atoms differ by 0.05 e or more.", "A Bader charge is not an oxidation state: in a salt it's usually smaller, and in an alloy it also counts how the atoms share the space.", "Our own script averages the atoms' charges, and gives any maximum of the density on a bond between two like atoms of a non-metal or metalloid to those atoms.", "Electrons between the atoms, as in an electride, count as an atom's unless the density has a maximum there.", "The remaining notes are on the crystal's structure and ground state.", "r²SCAN can give a metal moments that are too large, or that the real one lacks, and can choose the wrong order.", "r²SCAN's large moments on V or Mn made several metals' volumes over 5% too large in our tests."], "values": {"mean_charges_e": {"V": 0.59, "Mn": -0.22, "Ga": -0.52}, "charges_of_unlike_sites_e": {"Mn1": -0.09, "Mn2": -0.28}, "mean_basin_volumes_Å3": {"V": 11.9, "Mn": 14.1, "Ga": 15.8}}, "structure": {"cell": {"a": 4.22, "b": 12.662, "c": 3.073}, "sites": [["V", "4i", 0, 0.3371, 0], ["Mn", "2c", 0.5, 0, 0.5], ["Mn", "4j", 0, 0.1691, 0.5], ["Ga", "2a", 0, 0, 0]], "relaxed_in": "r²SCAN", "starting_structure": "a calculated one from the Alexandria database"}, "ground_state": {"method": "r²SCAN", "program": "our DFT code", "energy_above_hull_meV_per_atom": 3, "magnetic_order": "ferrimagnetic"}, "run_times": {"this_property": ["Our DFT code, r²SCAN single point with Bader charges (6 atoms, 1,080 k-points, spin-polarised): 70 s on 4 vCPUs (AMD EPYC)."]}}